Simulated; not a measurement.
{"formula": "V3AlC", "space_group": "Pnma", "property": "orbital make-up of the electronic states", "method": {"name": "r²SCAN, with Löwdin's projections of the states", "program": "our DFT code", "known_error": "In our tests on 61 crystals, our DFT code and VASP agreed within 0.05 eV on a centre and 1 point on a share nine times in ten, but another choice of orbitals often changes a share by 10 to 60% of itself, and typically moves a centre by 0.1 eV, or by 0.3 for an early metal's d and 0.7 for a metal's p."}, "notes": ["Our DFT code projects the states on free atoms' orbitals, made orthogonal by Löwdin's method, and our own script averages over energy, so counts and shares are approximate.", "A shell's centre is the mean energy of the middle 80% of its filled states, over all its element's atoms, and its marks are the means around their 10% and 90% points. Its count includes its share of the bonds, so a formally empty shell has one too.", "Energies are from the Fermi level, and states are counted down to −17 eV. A shell may have gaps between its marks, so its centre is a mean and needn't be a level. Weight in a distant band can pull a mark far out, and the centre too.", "Densities of states are of both spins, and are converged to about 5%, except beside narrow peaks and in dips. Those at the Fermi level are averaged over about 0.1 eV, so beside a steep edge they take in its tail.", "The rest of the states lies in shells that aren't named, such as most elements' outer s, or in no orbital, as between the atoms. Most metals' empty p shells aren't projected on, so their neighbours' counts and shares take in part of that weight."], "caution": "The crystal's structure or ground state is in some doubt; see the notes after the results.", "structure": {"cell": {"a": 8.796, "b": 2.999, "c": 9.222}, "sites": [["V", "4c", 0.0775, 0.25, 0.2497], ["V", "4c", 0.1793, 0.25, 0.7142], ["V", "4c", 0.3739, 0.25, 0.4724], ["Al", "4c", 0.375, 0.25, 0.983], ["C", "4c", 0.0216, 0.25, 0.8661]], "relaxed_in": "r²SCAN", "starting_structure": "a calculated one from the Alexandria database"}, "values": {"filled_shells": {"V 3d": {"electrons_per_atom": 3.9, "centre_eV": -2.1, "lower_mark_eV": -5.3, "upper_mark_eV": -0.4}, "Al 3p": {"electrons_per_atom": 2.5, "centre_eV": -3.36, "lower_mark_eV": -6.9, "upper_mark_eV": -1.2}, "C 2p": {"electrons_per_atom": 3.3, "centre_eV": -4.62, "lower_mark_eV": -6.0, "upper_mark_eV": -3.1}}, "states_at_the_fermi_level_per_eV_per_atom": 0.74, "mean_states_per_eV_per_atom_in_ranges_from_the_fermi_level": {"−1.5 to 0 eV": 0.76, "−0.3 to 0 eV": 0.77, "0 to 0.3 eV": 0.71, "0 to 1.5 eV": 0.92}, "shares_at_the_fermi_level_percent": {"V 3d": 89, "Al 3p": 3, "C 2p": 2, "the rest": 6}, "states_at_the_fermi_level_per_eV_per_atom_of_its_element": {"V 3d": 1.11, "Al 3p": 0.12, "C 2p": 0.067}}, "ground_state": {"method": "r²SCAN", "program": "our DFT code", "energy_above_hull_meV_per_atom": 119, "magnetic_order": "antiferromagnetic", "kind_of_order_is_decided_in_this_method": false}, "notes_on_the_results": {"notes": ["Within 1.5 eV of the Fermi level the density of states, per eV and atom and averaged over about 0.1 eV, is highest (1.45) at +1.20 eV. Within 1.5 eV of the Fermi level it is lowest (0.53) at −0.45 eV.", "The remaining notes are on the crystal's structure and ground state.", "The magnetic order is undecided, since the lowest states are too close to rank with confidence. DFT often gives a metal weak moments that the real one lacks, so this one's may not be real."]}, "run_times": {"this_property": ["Our DFT code, r²SCAN single point with density of states (20 atoms, 192 k-points, 1,232-point k-mesh for the density of states, spin-polarised): 6.0 min on 16 vCPUs (AMD EPYC)."]}}